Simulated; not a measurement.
{"formula": "YZnGe", "space_group": "P6_3/mmc", "property": "vacancy", "of": {"defect": "Ge vacancy", "ends_as": "Zn on Ge's site, 4.5 Å from a vacancy of Zn", "charge": 0}, "method": {"name": "r²SCAN supercell, relaxed in a fixed cell", "program": "dft", "known_error": "In 25 pure metals the vacancy's energy was 0.3 eV from the measured one on average and up to 1.1 eV off; no alloy or metallic compound was checked, and of magnetic compounds only two oxides, whose O vacancies were 0.3 and 0.9 eV too high."}, "notes": ["It is in a supercell of 84 atoms that repeats every 11.1 Å.", "Its cell was run without spin, so no moment was looked for.", "In the compound the chemical potential of Ge is at most its element's, and wherever it is lower, the vacancy costs less by as much."], "caution": "The crystal's structure or ground state is in some doubt; see the notes after the results.", "structure": {"cell": {"a": 4.189, "c": 15.889}, "sites": [["Y", "2a", 0, 0, 0], ["Y", "2b", 0, 0, 0.25], ["Zn", "4f", "1/3", "2/3", 0.1464], ["Ge", "4f", "1/3", "2/3", 0.6146]], "relaxed_in": "r²SCAN", "starting_structure": "a calculated one from the Materials Project"}, "values": {"formation_energy_with_its_atom_put_in_its_element_eV": 2.08, "the_same_with_no_atom_moved_eV": 3.16, "element_as": "Ge (space group Fd-3m)", "change_of_net_moment_muB": null}, "ground_state": {"method": "r²SCAN", "program": "dft", "energy_above_hull_meV_per_atom": 0, "magnetic_order": "none"}, "notes_on_the_results": {"notes": ["Relaxing moves the nearest atoms: 3 Zn by 0.05 Å inwards on average. One Zn atom moves into the empty site and leaves its own, so the defect is an antisite, 4.5 Å from a vacancy of Zn. The distances that shorten by 0.4 Å or more, to under 3.6 Å, are 1 Zn–Zn from 3.29 to 2.37 Å, 1 Y–Zn from 7.41 to 3.05 Å, 2 Y–Zn from 6.12 to 3.07 Å, 2 Zn–Zn from 5.33 to 2.43 Å and 1 Y–Zn from 5.11 to 3.20 Å.", "A learned potential (PET-OMat) gave DFT its first guess, and found no other low minimum by pushing the atoms around this vacancy. The potential also relaxed nearby atoms of other elements into the empty site. Only its lowest result was a further starting structure for DFT, with one Zn moved in from 4.5 Å away, though the nearest Zn lies at 2.5 Å. That led to the lowest form. A form with the site still empty could persist behind a barrier, which wasn't calculated. Such a search can miss a still lower form. Also relaxed: the same site from its first guess, 0.91 eV higher (its largest move is Zn's 0.20 Å).", "The remaining notes are on the crystal's structure and ground state.", "Learned potentials relaxed some other structures of this formula and put them higher, and DFT didn't calculate them, so one may still be lower."]}, "run_times": {"this_property": ["The learned potential PET-OMat, relaxations of a supercell with a vacancy (83 atoms, 1 defect position): 54 s on 16 vCPUs (AMD EPYC).", "r²SCAN relaxation in a fixed cell (83 atoms, 18 k-points, 5 steps): 76 s on 16 vCPUs (AMD EPYC).", "r²SCAN single point, 2 runs (12 atoms): 11 s (126 k-points) and 33 s (756 k-points) on 4 vCPUs (AMD EPYC).", "r²SCAN single point, 2 runs (83 atoms): 48 s (18 k-points) and 2.9 min (108 k-points) on 16 vCPUs (AMD EPYC).", "r²SCAN relaxation in a fixed cell, 2 runs (18 k-points): 6.5 min (83 atoms, 5 steps) and 16 min (84 atoms, 4 steps) on 16 vCPUs (Intel Xeon).", "r²SCAN single point (83 atoms, 108 k-points): 15 min on 16 vCPUs (Intel Xeon).", "Together these used 12 vCPU-hours.", "Its runs, timed or not, include those on the perfect crystal, but not any shared ones behind its element's energy.", "Besides those, the learned potential PET-OMat, relaxations with an atom of another element moved into the empty site: 10 min on 16 vCPUs (Intel Xeon), for 64 vacancies at once."]}}